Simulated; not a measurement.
{"material": "amorphous Sn₀.₇Si₀.₃O₂ on GaN", "family": "amorphous insulators on GaN and silicon carbide", "design": {"channel": "GaN", "host": "Sn", "guest": "Si", "share": 0.3, "nitrogen": 0}, "what": "one cell of amorphous Sn₀.₇Si₀.₃O₂", "formula": "Sn26O74Si11", "method": "Quenched from the melt with the learned potential PET-MAD, which also gave the vibrations, and relaxed with its cell in r²SCAN (our DFT code). The gap with vibrations is from one snapshot, so its difference from the gap at rest is noisy. A gap is at Γ. It passes over one filled level for every 20 anions, and up to as many empty ones that are spread over fewer than ten atoms. The optical permittivity is from r²SCAN in VASP.", "check_against_measurements": {"summary": "Barriers for holes were compared with 18 photoemission values from three groups, mostly of simple oxides on GaN. A change of insulator within one group's values was 0.63 eV off, against 1.03 eV for predicting no change, but among the metal oxides alone it was hardly better than predicting no change. Barriers for electrons failed the same check (1.6 eV off, no better than no change), and oxynitrides, the interface's own dipole and the other properties are unchecked.", "properties": {"barrier for holes": {"bar": "missed, with an error in a change of 0.63 eV, where 0.5 was allowed and predicting no change gives 1.03", "least_change_taken_as_resolved": "0.65 eV"}}, "failed": {"barrier for electrons": "an error in a change of 1.63 eV, against a bar of 0.50 and 1.60 for predicting no change"}}, "known_limit": "Against 12 measured cases on GaN and SiC, ten of this method's conduction edges were within about 0.8 eV, as often high as low. MgO's was about 3 eV too low, and that of an oxide of Al and Ti 1.5 eV too high. So a change in the barrier for electrons between insulators was no better than predicting none.", "caveats": ["By our own rule, a cell is partly crystallised if its cations' strongest Bragg peak is over half a perfect crystal's. Glassy ones have 0.15 to 0.4 of it, and some lie between.", "The hybrid's gaps of these glasses can miss those of real films by about 2 eV either way. Silica's is 9.9 eV against a measured 8.9 (Afanas'ev and Stesmans, 2000), and MgO's barriers on GaN are 2.3 eV for holes and 0.1 for electrons, against a measured 1.2 and 2.8 (Supardan and colleagues, 2019)."], "quench_ps": 14.7, "partly_crystallised": false, "density_g_cm3": 4.604, "optical_permittivity_zz": 3.143, "gap_ev": {"r2scan": 2.316, "hse06": 3.366, "dielectric_dependent_pbe0": 4.779, "dielectric_dependent_pbe0_with_vibrations": 4.474}, "cations": {"Si": {"anions_around": 4.0, "median_bond_angstrom": 1.631}, "Sn": {"anions_around": 5.346, "median_bond_angstrom": 2.044}}, "largest_force_left_ev_angstrom": 0.042, "structure_from_learned_potential": {"lattice_angstrom": [[11.83, 0.0, 0.0], [0.0, 11.83, 0.0], [0.0, 0.0, 11.83]], "sites_fractional": [["O", 0.3979, 0.9087, 0.3792], ["O", 0.5851, 0.4919, 0.0484], ["O", 0.04, 0.6512, 0.3006], ["Sn", 0.0402, 0.2974, 0.1611], ["O", 0.0338, 0.9573, 0.0172], ["Sn", 0.35, 0.3611, 0.637], ["Sn", 0.2689, 0.0005, 0.4744], ["O", 0.8249, 0.547, 0.338], ["O", 0.1486, 0.9647, 0.3528], ["O", 0.3769, 0.4157, 0.9957], ["O", 0.2922, 0.4526, 0.7631], ["O", 0.1415, 0.0585, 0.5804], ["O", 0.1352, 0.4004, 0.0556], ["O", 0.9755, 0.4436, 0.219], ["O", 0.4274, 0.0883, 0.953], ["Sn", 0.9141, 0.4072, 0.3767], ["Si", 0.405, 0.8956, 0.2428], ["Sn", 0.4193, 0.0767, 0.7845], ["O", 0.9113, 0.8346, 0.7108], ["Sn", 0.278, 0.6837, 0.5307], ["O", 0.8511, 0.791, 0.9733], ["Si", 0.4211, 0.8893, 0.6355], ["Si", 0.8264, 0.1907, 0.0185], ["Sn", 0.7954, 0.9453, 0.319], ["O", 0.7226, 0.9074, 0.1512], ["O", 0.0711, 0.8285, 0.5587], ["O", 0.8698, 0.0818, 0.6105], ["O", 0.9089, 0.6828, 0.4953], ["Sn", 0.6605, 0.2483, 0.8177], ["O", 0.5241, 0.8229, 0.5843], ["O", 0.8962, 0.6165, 0.7573], ["O", 0.0522, 0.4547, 0.4594], ["Si", 0.5094, 0.3879, 0.9874], ["O", 0.7641, 0.3062, 0.7094], ["O", 0.237, 0.5807, 0.1378], ["O", 0.7544, 0.2812, 0.9486], ["Sn", 0.296, 0.2308, 0.2746], ["O", 0.0295, 0.6172, 0.0635], ["Si", 0.178, 0.4151, 0.4325], ["O", 0.2698, 0.5226, 0.4305], ["O", 0.4756, 0.4194, 0.5501], ["Si", 0.6146, 0.8236, 0.1224], ["O", 0.6656, 0.8165, 0.7726], ["O", 0.7673, 0.1738, 0.1411], ["O", 0.68, 0.6756, 0.4528], ["Sn", 0.8638, 0.9377, 0.0439], ["Sn", 0.269, 0.6452, 0.7996], ["Si", 0.7892, 0.2072, 0.2708], ["Si", 0.6811, 0.5934, 0.038], ["O", 0.2013, 0.7453, 0.3956], ["O", 0.1842, 0.5442, 0.9169], ["O", 0.179, 0.3514, 0.3075], ["Sn", 0.535, 0.7697, 0.8619], ["O", 0.3271, 0.1401, 0.4049], ["Sn", 0.1529, 0.1531, 0.732], ["Sn", 0.5557, 0.7882, 0.4265], ["O", 0.5561, 0.8567, 0.0053], ["O", 0.3288, 0.2174, 0.7178], ["O", 0.1503, 0.6321, 0.6493], ["O", 0.17, 0.2315, 0.8848], ["O", 0.6477, 0.6921, 0.1262], ["O", 0.5287, 0.8307, 0.2324], ["O", 0.8164, 0.0689, 0.9549], ["O", 0.1716, 0.7798, 0.8464], ["Sn", 0.8036, 0.7405, 0.8214], ["Si", 0.3536, 0.0772, 0.0652], ["O", 0.2567, 0.0285, 0.8005], ["O", 0.4031, 0.0245, 0.6087], ["O", 0.0444, 0.0198, 0.7807], ["O", 0.801, 0.5478, 0.0829], ["O", 0.1312, 0.1614, 0.2096], ["Sn", 0.2427, 0.3741, 0.9081], ["O", 0.8378, 0.7526, 0.2956], ["Si", 0.8052, 0.6689, 0.4056], ["Sn", 0.8897, 0.2445, 0.6256], ["O", 0.3134, 0.8149, 0.1848], ["O", 0.4076, 0.6713, 0.8948], ["O", 0.0752, 0.8293, 0.2052], ["O", 0.2981, 0.8512, 0.578], ["O", 0.4289, 0.6682, 0.4276], ["O", 0.6607, 0.9097, 0.403], ["O", 0.4142, 0.0128, 0.1728], ["Sn", 0.1494, 0.9363, 0.8948], ["O", 0.5759, 0.1224, 0.7576], ["O", 0.9205, 0.9902, 0.1989], ["Sn", 0.1003, 0.9955, 0.1786], ["O", 0.9558, 0.23, 0.0369], ["Sn", 0.9859, 0.9665, 0.6204], ["O", 0.5649, 0.5202, 0.2956], ["O", 0.2298, 0.3315, 0.5266], ["O", 0.3281, 0.2031, 0.1148], ["O", 0.715, 0.322, 0.2932], ["O", 0.0428, 0.2689, 0.6818], ["Sn", 0.1937, 0.7091, 0.2291], ["Sn", 0.5767, 0.3747, 0.2185], ["Sn", 0.916, 0.6071, 0.1893], ["Sn", 0.4439, 0.4972, 0.4058], ["O", 0.5404, 0.3574, 0.8585], ["Si", 0.1398, 0.5418, 0.0491], ["O", 0.5439, 0.2908, 0.0806], ["O", 0.76, 0.1057, 0.3515], ["O", 0.37, 0.6499, 0.6643], ["O", 0.9201, 0.9251, 0.4346], ["O", 0.4374, 0.8922, 0.7746], ["O", 0.4243, 0.3478, 0.3034], ["Sn", 0.037, 0.815, 0.3863], ["O", 0.6736, 0.6418, 0.9092], ["O", 0.9224, 0.2508, 0.2893], ["Sn", 0.992, 0.6957, 0.6452], ["O", 0.838, 0.3338, 0.498], ["O", 0.2343, 0.0037, 0.047]]}, "structure_after_r2scan": {"lattice_angstrom": [[11.792, -0.489, -0.02], [-0.489, 12.477, -0.213], [-0.02, -0.213, 11.247]], "sites_fractional": [["O", 0.3598, 0.9194, 0.387], ["O", 0.5428, 0.5246, 0.0403], ["O", 0.021, 0.6792, 0.2442], ["Sn", 0.035, 0.3034, 0.1322], ["O", 0.0419, 0.9332, 0.0347], ["Sn", 0.3389, 0.3091, 0.5862], ["Sn", 0.2868, 0.0379, 0.4793], ["O", 0.8306, 0.5504, 0.3293], ["O", 0.203, 0.0767, 0.3295], ["O", 0.3744, 0.3912, 0.9669], ["O", 0.2664, 0.4002, 0.7062], ["O", 0.1474, 0.0526, 0.5805], ["O", 0.1252, 0.408, 0.0193], ["O", 0.9511, 0.4359, 0.1911], ["O", 0.4401, 0.0942, 0.9632], ["Sn", 0.9, 0.4072, 0.364], ["Si", 0.4045, 0.8971, 0.2539], ["Sn", 0.4224, 0.081, 0.7878], ["O", 0.9093, 0.8389, 0.7188], ["Sn", 0.2783, 0.6668, 0.5249], ["O", 0.8476, 0.7838, 0.9954], ["Si", 0.4162, 0.8809, 0.6474], ["Si", 0.8109, 0.1595, 0.012], ["Sn", 0.8079, 0.9546, 0.3491], ["O", 0.7314, 0.9036, 0.1827], ["O", 0.0753, 0.8325, 0.568], ["O", 0.88, 0.0791, 0.6144], ["O", 0.9235, 0.6735, 0.5028], ["Sn", 0.6604, 0.2661, 0.8058], ["O", 0.5157, 0.8174, 0.5929], ["O", 0.8837, 0.6326, 0.7662], ["O", 0.0514, 0.4663, 0.4255], ["Si", 0.5093, 0.406, 0.9779], ["O", 0.8064, 0.3013, 0.7386], ["O", 0.213, 0.5978, 0.1202], ["O", 0.7036, 0.1986, 0.9468], ["Sn", 0.2708, 0.2326, 0.2943], ["O", 0.0121, 0.5888, 0.0097], ["Si", 0.1698, 0.4221, 0.3919], ["O", 0.2728, 0.518, 0.4155], ["O", 0.4688, 0.4084, 0.5457], ["Si", 0.6147, 0.8279, 0.151], ["O", 0.6741, 0.8358, 0.7814], ["O", 0.7672, 0.1394, 0.1479], ["O", 0.6882, 0.661, 0.4694], ["Sn", 0.8694, 0.9286, 0.0625], ["Sn", 0.2643, 0.6721, 0.7855], ["Si", 0.7907, 0.1956, 0.2764], ["Si", 0.6506, 0.6118, 0.0431], ["O", 0.1824, 0.7167, 0.3971], ["O", 0.2013, 0.5451, 0.8861], ["O", 0.1695, 0.3642, 0.2571], ["Sn", 0.5376, 0.795, 0.8718], ["O", 0.3606, 0.1855, 0.453], ["Sn", 0.1558, 0.1427, 0.7444], ["Sn", 0.5793, 0.7715, 0.4438], ["O", 0.5623, 0.8652, 0.031], ["O", 0.3243, 0.1915, 0.7026], ["O", 0.1409, 0.6334, 0.6493], ["O", 0.1764, 0.2258, 0.897], ["O", 0.6347, 0.7016, 0.1498], ["O", 0.5297, 0.8417, 0.269], ["O", 0.836, 0.041, 0.9581], ["O", 0.1469, 0.7794, 0.8431], ["Sn", 0.7959, 0.7492, 0.8288], ["Si", 0.3703, 0.0748, 0.0832], ["O", 0.2603, 0.0218, 0.8077], ["O", 0.3985, 0.0032, 0.6072], ["O", 0.0464, 0.0138, 0.793], ["O", 0.7654, 0.5549, 0.0701], ["O", 0.1197, 0.1763, 0.1662], ["Sn", 0.2356, 0.374, 0.8725], ["O", 0.845, 0.7649, 0.3289], ["Si", 0.8123, 0.6611, 0.4116], ["Sn", 0.9045, 0.236, 0.6229], ["O", 0.3296, 0.8056, 0.1774], ["O", 0.3924, 0.7153, 0.8941], ["O", 0.1175, 0.8692, 0.2662], ["O", 0.2978, 0.8069, 0.6348], ["O", 0.44, 0.6624, 0.4218], ["O", 0.6853, 0.8976, 0.4476], ["O", 0.4341, 0.0019, 0.1782], ["Sn", 0.1512, 0.9321, 0.9002], ["O", 0.5562, 0.1604, 0.7242], ["O", 0.9332, 0.9923, 0.2187], ["Sn", 0.1082, 0.0149, 0.1874], ["O", 0.9225, 0.2436, 0.0142], ["Sn", 0.986, 0.9648, 0.6238], ["O", 0.5855, 0.498, 0.3114], ["O", 0.211, 0.3181, 0.4604], ["O", 0.359, 0.1867, 0.1561], ["O", 0.7119, 0.2994, 0.2953], ["O", 0.0623, 0.2522, 0.6752], ["Sn", 0.1887, 0.7258, 0.219], ["Sn", 0.567, 0.3532, 0.2384], ["Sn", 0.9106, 0.5829, 0.1495], ["Sn", 0.4481, 0.4987, 0.4105], ["O", 0.5743, 0.3879, 0.8529], ["Si", 0.1339, 0.5414, 0.0144], ["O", 0.5588, 0.3228, 0.0709], ["O", 0.7717, 0.1062, 0.3736], ["O", 0.3593, 0.6087, 0.6571], ["O", 0.9465, 0.9342, 0.4453], ["O", 0.4555, 0.9145, 0.7863], ["O", 0.4076, 0.3552, 0.3036], ["Sn", 0.0181, 0.7936, 0.3966], ["O", 0.6508, 0.6685, 0.9141], ["O", 0.9216, 0.2559, 0.2826], ["Sn", 0.0019, 0.7111, 0.6705], ["O", 0.8513, 0.3347, 0.5059], ["O", 0.2438, 0.0049, 0.0603]]}, "run_times": ["r²SCAN and HSE06 on the channel's crystal in our DFT code (4 atoms): 11 s on 16 vCPUs (Intel Xeon).", "melt, quench and vibrations of the glass with PET-MAD, 6 runs (111 atoms): 2,125 to 2,832 s each on 4 vCPUs (AMD EPYC).", "r²SCAN relaxation of the glass in our DFT code, 6 runs (111 atoms): 274 to 1,076 s each on 16 vCPUs (AMD EPYC, Intel Xeon).", "levels of the glass in our DFT code, once with HSE06 and twice with dielectric-dependent PBE0, 6 runs (111 atoms): 330 to 627 s each on 16 vCPUs (AMD EPYC, Intel Xeon).", "melt and quench of the insulator on the channel with PET-MAD, 10 runs (297 atoms): 1,332 to 1,778 s each on 16 vCPUs (AMD EPYC).", "r²SCAN relaxation of the stack in our DFT code, 10 runs (387 atoms): 446 to 1,909 s each on 16 vCPUs (AMD EPYC, Intel Xeon)."]}